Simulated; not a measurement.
{"property": "binding of a point defect to a dislocation", "host": "SiC", "host_structure": "zinc-blende", "dislocation": "Lomer edge dislocation", "burgers_vector": "1/2⟨110⟩, 3.08 Å long", "line": "⟨110⟩", "glide_plane": "{001}", "core": "C core", "form": "5/7 ring (rings as seen along the line)", "defect": "interstitial C", "series": ["Interstitials at the Lomer edge dislocation (C core) in 3C-SiC, by defect", "Interstitial C at the dislocations of 3C-SiC, by dislocation"], "definition": "The defect's energy in the perfect crystal less that at its best place found at the core, each over the same cell without it, so that a positive value means attraction. The defect is defined by the atoms added and removed, and may take any shape. The main value has the Fermi level at the middle of each method's own gap, and on each side the charge that HSE06 makes stable there, among those found. The cores' own bands keep their filling.", "cell": "A periodic cell of 560 atoms, 12.3 Å long along the line, has two straight dislocations of opposite sign. Each lies 15 Å from the nearest other, and the cell was strained to cancel its mean stress, except along the line. The two cores are chemically unlike. One dislocation takes the defect.", "method": "Plane-wave PAW DFT in our DFT code, at 0 K, with no vibrations or spin–orbit coupling. Every run has a cutoff of 330 eV (the middle of its fade, and below the program's default for many elements) and Gaussian smearing of 0.01 eV. r²SCAN relaxed the structures, at its own lattice. The values in HSE06 and a dielectric-dependent r²SCAN hybrid (15.3% exact exchange, which is 1/ε∞ in r²SCAN) are single points on those. Each supercell's energy follows our DFT code's search for lower electronic states, magnetic ones included. The reference is a perfect supercell of 576 atoms with the same length along the line. Forces are under 0.02 eV/Å, at the k-point (¼, ¼, ¼). Charged cells have Kumagai and Oba's correction, with r²SCAN's static permittivity (a mean of 9.8), and the two cells are aligned by the potential at the atoms farthest from the cores. A charge counts only where our own test finds its carriers bound to the defect, and not spread through the cell or along a core. A carrier that only a hybrid's own relaxation would trap is missed.", "search": "At the core the learned potential PET-MAD made 94 relaxations, from unlike hollows and other places and from random leaps. At each charge of the main search another learned potential relaxed 74 starts. In 208 more in all, the interstitial had changed places with a near atom. DFT relaxed 17 structures: the lowest of those, and at other charges its own lowest and some with a bond opened. The perfect crystal was searched likewise, with 10 in DFT.", "known_errors": "This kind of calculation missed its small check against measurements. In Si, r²SCAN binds neutral O 44% and neutral B 90% more strongly than measured, and neutral Au 53% more weakly, though measurements average over sites. A weaker check of sites, mostly against images of nitride alloys, passed with 9 of 10: in eight cases in GaN, AlN and diamond (four from one experiment) r²SCAN puts the solute on the observed side of the core, as its size alone would, and in GaN it picks the dislocation that gathers more Al, but not the one that gathers more Mg. Binding energies in other hosts, and the charge levels, are unchecked. In 15 repeats, a cell with 1.8 times the atoms changed r²SCAN's binding by 0.025 eV (3%) on average, and by up to 0.08 eV (20%) for a charged dopant in GaAs. In 5, a longer line changed it by 0.016 eV (1%) on average. In 29 random cases, two searches from different seeds, one twice as wide and neither with exchanges of atoms, gave main values within 0.05 eV in 25. For a vacancy and an interstitial in SiC they differed by 0.6 and 0.7 eV (19 and 66%). In 6 cases the energy at some charge differed by over 0.1 eV, so the other charges and the levels are less sure. On 67 bindings in 14 semiconductors, r²SCAN in VASP differed by 0.024 eV (2%) on average, and at most by 0.18 eV (43%), for Cu in InP. That leaves out five in which VASP ended in another spin state, and those in which it gave no value. In 58 tests of r²SCAN, PBEsol and RPBE on small cells, these settings gave forces within 0.5% of those at 600 eV with the default cores.", "doubts": ["Some of these results are doubtful; see the notes after them."], "charge": {"at_the_core": 1, "in_the_perfect_crystal": 1}, "binding_energy_eV": {"r²SCAN": 2.73, "HSE06": 2.77, "dielectric-dependent r²SCAN hybrid": 2.82}, "agreement": "All find attraction. They span 0.09 eV, or 3% of their mean size.", "by_charge": {"+2": {"r²SCAN at the core": "a central C with 2 C at 1.29 Å, 0.0 μB", "r²SCAN in the perfect crystal": "2 C at 0.62–0.65 Å from the defect's middle, 0.0 μB", "binding_eV": {"r²SCAN": 2.68, "HSE06": 2.78}}, "+1": {"r²SCAN at the core": "a central C with 2 C at 1.35 Å, 1.0 μB", "r²SCAN in the perfect crystal": "2 C at 0.65–0.67 Å from the defect's middle, 1.0 μB", "binding_eV": {"r²SCAN": 2.73, "HSE06": 2.77}}, "0": {"r²SCAN at the core": "a central C with 1 C + 1 Si at 1.38–1.73 Å, 2.0 μB", "r²SCAN in the perfect crystal": "2 C at 0.69 Å from the defect's middle, 2.0 μB", "binding_eV": {"r²SCAN": 3.2, "HSE06": 3.24}}, "−1": {"r²SCAN at the core": "a central C with 1 C + 2 Si at 1.44–1.96 Å, 1.0 μB", "r²SCAN in the perfect crystal": "not calculated"}, "−2": {"r²SCAN at the core": "a central C with 1 C + 3 Si at 1.46–2.11 Å, 0.0 μB, but not stable while the clean core is neutral, so the core itself may hold these carriers", "r²SCAN in the perfect crystal": "leaves electrons in a band"}}, "charge_levels": {"about": "Transitions between the charges that count, in eV above the perfect crystal's valence edge, so with no shallow, hydrogen-like ones. HSE06 has only the charges that r²SCAN makes stable in or near its gap, at the core or in the crystal. The core's are given only within the window in which the clean core stays neutral, as judged by the clean array's bands and by opening a bond to trap two carriers.", "r²SCAN": {"crystal's_gap": 1.72, "in_the_perfect_crystal": {"+2/+1": 0.69, "+1/0": 1.31}, "window": [0.34, 1.66], "at_the_core": {"+2/+1": 0.64, "+1/0": 0.83, "0/−1": 1.59}, "binding_eV_with_the_Fermi_level_at_the_window's_ends": [2.68, 3.27]}, "HSE06": {"crystal's_gap": 2.23, "in_the_perfect_crystal": {"+2/+1": 1.03, "+1/0": 1.74}, "window": [0.34, 2.18], "at_the_core": {"+2/+1": 1.05, "+1/0": 1.26, "0/−1": 2.08}, "binding_eV_with_the_Fermi_level_at_the_window's_ends": [2.78, 3.35]}}, "by_place": {"about": "r²SCAN's binding at each unlike place that it relaxed, with the charge 0 there and in the perfect crystal. ", "columns": ["x from the core's middle (Å)", "y", "the clean site's volume (% over the crystal's)", "nearest atoms", "binding (eV)"], "rows": [[-0.9, -2.2, 11.5, "a central C with 1 C + 1 Si at 1.38–1.73 Å", 3.2], [0.0, -0.3, -0.8, "a central C with 2 C at 1.42 Å, with 0 μB, for 2 in the crystal", 2.89]]}, "structures_in_r²SCAN": {"about": "Of the main states. Atoms are given in Å from the middle of the defect, with z along the line, and at the core y normal to {001}. The crystal's nearest neighbours are 1.89 Å apart. An interstitial's clean site is the six nearest atoms of the clean cell.", "clean_core": {"period_ang": 3.08, "in_6.16_ang_of_line": {"rings_of_3_4_5_or_7_atoms": {"5": 4, "7": 4}, "atoms_without_their_four_usual_neighbours": {"C bonded to 1 C and 3 Si": 4}}, "shortest_and_longest_bonds_ang": {"Si–C": [1.79, 2.07], "C–C": [1.64, 1.64]}, "least_and_greatest_bond_angle_deg": [92, 129]}, "at_the_core": {"ang_from_the_core's_middle": 0.0, "side": "level with its middle", "clean_site's_Voronoi_volume_percent_over_the_crystal's": -0.8, "electron's_potential_energy_at_the_clean_site_over_the_far_atoms'_eV": -0.2, "nearest_atoms": "a central C with 2 C at 1.35 Å", "host_atoms_that_moved_over_0.3_bonds": 1, "moment_added_to_the_cell_muB": 1.0, "charge_correction_eV": 0.09, "atoms": ["C 0.00 -0.01 -0.01", "C -1.26 0.42 0.21", "C 1.26 0.42 0.21", "Si -1.35 1.44 -1.44", "Si 1.36 1.44 -1.44", "Si -2.31 -1.08 0.17", "Si 2.31 -1.08 0.17", "Si -1.35 1.46 1.79", "Si 1.36 1.46 1.79", "C 0.00 2.60 -1.33", "C -0.82 0.39 -2.90", "C 0.82 0.39 -2.90", "C 0.00 2.61 1.70", "C -1.85 -2.14 -1.36", "C 1.85 -2.14 -1.36", "C -1.85 -2.12 1.71", "C 1.85 -2.12 1.71", "C -0.82 0.39 3.26", "C 0.82 0.39 3.26"]}, "in_the_perfect_crystal": {"nearest_atoms": "2 C at 0.65–0.67 Å from the defect's middle", "host_atoms_that_moved_over_0.3_bonds": 1, "moment_added_to_the_cell_muB": 1.0, "charge_correction_eV": 0.1, "atoms": ["C 0.53 -0.37 0.00", "C -0.54 0.38 0.00", "Si 0.08 -2.14 -0.05", "Si 2.05 0.64 0.06", "Si -1.05 0.81 1.70", "Si -1.11 0.72 -1.70", "C -1.76 -2.50 -0.02", "C 1.77 2.49 0.02", "C -0.01 0.03 3.06", "C -0.03 0.00 -3.06", "C 0.92 -2.56 1.56", "C 2.72 -0.01 -1.56", "C -0.93 2.57 -1.56", "C -2.74 0.02 1.56", "C 0.93 -2.61 -1.62", "C 2.77 -0.01 1.62", "C -0.93 2.64 1.59", "C -2.80 0.00 -1.60"]}}, "notes_on_the_results": {"doubts": ["So whatever happens over about 5 Å from a core may owe more to the cell than to a lone dislocation."]}, "run_times": ["r²SCAN relaxation of the host alone in the dipole's cell, with a search for lower electronic states, in our DFT code (560 atoms): 261 s on 16 vCPUs (AMD EPYC).", "a search of a defect's sites and shapes, with the learned potential PET-MAD, 2 runs (560 to 576 atoms): 367 to 607 s each on 16 vCPUs (Intel Xeon).", "r²SCAN relaxation of the defect in the dipole's cell, with a search for lower electronic states, in our DFT code, 17 runs (561 atoms): 18 to 136 s each on one H100.", "relaxations with a learned potential, and not DFT, 16 runs (561 to 577 atoms): 7 to 32 s each on one shared H100.", "HSE06 single point of the defect in the dipole's cell, with a search for lower electronic states, in our DFT code, 4 runs (561 atoms): 29 to 32 s each on one H100.", "HSE06 single point of the host alone in the dipole's cell, with a search for lower electronic states, in our DFT code (560 atoms): 32 s on one H100.", "r²SCAN relaxation of carriers that the clean core traps, in the dipole's cell, with a search for lower electronic states, in our DFT code, 2 runs (560 atoms): 290 to 336 s each on 16 vCPUs (AMD EPYC).", "dielectric-dependent r²SCAN hybrid single point of the defect in the dipole's cell, with a search for lower electronic states, in our DFT code (561 atoms): 40 s on one H100.", "dielectric-dependent r²SCAN hybrid single point of the host alone in the dipole's cell, with a search for lower electronic states, in our DFT code (560 atoms): 39 s on one H200.", "r²SCAN relaxation of the host alone in the perfect supercell, with a search for lower electronic states, in our DFT code (576 atoms): 245 s on 16 vCPUs (AMD EPYC).", "r²SCAN relaxation of the defect in the perfect supercell, with a search for lower electronic states, in our DFT code, 10 runs (577 atoms): 18 to 110 s each on one H100.", "HSE06 single point of the defect in the perfect supercell, with a search for lower electronic states, in our DFT code, 3 runs (577 atoms): 29 to 35 s each on one H100.", "HSE06 single point of the host alone in the perfect supercell, with a search for lower electronic states, in our DFT code (576 atoms): 29 s on one H200.", "dielectric-dependent r²SCAN hybrid single point of the defect in the perfect supercell, with a search for lower electronic states, in our DFT code (577 atoms): 46 s on one H100.", "dielectric-dependent r²SCAN hybrid single point of the host alone in the perfect supercell, with a search for lower electronic states, in our DFT code (576 atoms): 36 s on one H200."]}